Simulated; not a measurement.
{"formula": "Mg5TeSe4", "space_group": "I-4m2", "property": "barrier to an atom's migration", "of": {"atom": "Se", "mechanism": "interstitial", "path": "the easiest"}, "method": {"name": "HSE06 in a supercell, on paths from nudged elastic bands in the learned potential PET-MAD", "program": "The DFT code, with UPET 0.3.1 and ASE 3.30 for the paths", "known_error": "In our tests on 21 barriers of charged defects in insulators, nearly all of them vacancies, HSE06 missed the measured one by 0.16 eV on average and was too low in 17, where r²SCAN missed by 0.13 eV; none of those defects was neutral."}, "notes": ["The barrier is the least energy, above the lowest form of one isolated interstitial, at which the hops that were found join into an endless path. The energy to make the interstitial, its binding to other defects, and zero-point motion are left out.", "The supercell has 90 atoms and repeats every 12.8 Å, with the crystal's lattice held. The supercell is neutral, but its interstitial may pass charge to the crystal's bands, and a real one may be charged. The lattice is r²SCAN+rVV10's, and HSE06's own could give another barrier. Nothing is added to HSE06 for the dispersion forces that the ground state's method has.", "The potential's own figures, the hops' lengths, the neighbours at the saddle and the size corrections come from structures that the learned potential PET-MAD relaxed and DFT didn't. The potential was trained on r²SCAN.", "Each energy has its own size correction, for the strain between the defect and its periodic copies, which the potential finds in a cell of 180 atoms.", "HSE06 samples the supercell's whole zone with one special k-point.", "For such a defect a potential can be much farther from DFT than for a simple ion in a salt.", "An element's sites are numbered in the order in which the structure lists them.", "The search follows a limited number of forms and hops, and can miss a lower path.", "Fixed settings of the search for hops, unless a run says otherwise: BFGS relaxes the defect's forms to 0.015 eV/Å or for 150 steps, whichever comes first. Each hop is first relaxed halfway along, in up to 5 of the roomiest ways past the atoms in between. Only hops that may bear on a barrier, and a few more, get a band, by one of those ways. Another way gets one only if its middle lies below that band's top, so a lower way can be missed. A band starts with 5 to 9 images between its ends, and has springs of 1 eV/Å² and the improved tangent. FIRE moves it to 0.3 eV/Å or for 25 steps, and then, with its top image climbing and looser limits for the others, to 0.04 eV/Å or for 80 steps. A band that passes a resting place is split there. A top image that hasn't settled is then moved on its own, by BFGS. A hop is given up if its ends relax to other places, if over 0.12 eV/Å is left on its top image, or if an atom jumps over 2.2 Å between images. In a larger cell BFGS relaxes each form and saddle to 0.01 eV/Å or for 110 steps, with a saddle kept from moving along its unstable mode, or along its band if none is found. It counts as lost there if its fastest atom's distance to one of its 4 nearest neighbours changes by over 0.3 Å. Any band still running 120 minutes into the search is stopped, and so is any relaxation at 180 minutes.", "Fixed settings of the denser bands in PET-MAD: up to 12 hops that still have no saddle, and may decide the easiest path or the barrier that was asked for, get such bands from two starts, and keep the lower. Those have 7 to 35 images between their ends, whatever number the run has set, and springs of 5 eV/Å². FIRE moves them whole for up to 250 steps, and only then do their top images climb, by BFGS. They are given up 220 minutes into the search, and in this potential the search's other two limits on time are 180 minutes longer than usual.", "Fixed settings of DFT's correction of a hop: it takes up to 10 quasi-Newton steps, which start from the potential's force constants and move no atom over 0.2 Å. They end once the next is predicted to change the energy by under 0.02 eV, or 0.06 after the last that is allowed, and that change is added. A saddle whose first forces reach 0.15 eV/Å (rms) is also tested by a step off it, if any step is left. HSE06 takes its own such steps after the semilocal functional's, from that one's geometry and force constants wherever it has settled the cell.", "The values leave out spin–orbit coupling.", "The remaining notes are on the crystal's structure and ground state.", "The gap in r²SCAN+rVV10 is typically 20 to 30% too narrow, by our tests."], "caution": "Some of these results are doubtful; see the notes after them.", "values": {"barrier_eV": 0.56, "path_crosses_the_crystal": "in the ab plane", "hops_calculated_in_DFT": [{"between": "form B and form D", "atoms_move_by_Å": [1.64, 0.77], "saddle_above_the_lowest_form_eV": 0.52}, {"between": "form B and form C", "atoms_move_by_Å": [1.8, 1.19], "saddle_above_the_lowest_form_eV": 0.56}, {"between": "form A and form C", "length_Å": 2.05, "saddle_above_the_lowest_form_eV": 0.69}], "energy_above_the_lowest_form_eV": {"form A": 0.0, "form B": 0.12}, "neighbours_of_the_atom_that_moves_farthest": {"at_the_limiting_saddle": "2 Mg at 2.41 to 2.73 Å and 1 Te at 2.68 Å", "nearest_other_atom_there": "Se at 2.81 Å", "nearest_Mg_there_had_they_not_moved": "1.81 to 2.93 Å"}, "size_correction_in_the_barrier_eV": 0.03, "by_the_learned_potential_alone": {"barrier_eV": 0.64, "energies_along_the_limiting_hop_without_size_correction_eV": [0.14, 0.21, 0.32, 0.51, 0.61, 0.37, 0.16], "limiting_hop_bows_by_Å": 0.1}}, "structure": {"cell": {"a": 4.274, "c": 29.988}, "sites": [["Mg", "2a", 0, 0, 0], ["Mg", "4e", 0, 0, 0.1925], ["Mg", "4e", 0, 0, 0.4041], ["Te", "2c", 0, 0.5, 0.25], ["Se", "4f", 0, 0.5, 0.048], ["Se", "4f", 0, 0.5, 0.6441]], "relaxed_in": "r²SCAN+rVV10", "starting_structure": "a calculated one, made by putting other elements into a structure from the Materials Project or the Crystallography Open Database and relaxing it with the learned potential PET-OMat"}, "ground_state": {"method": "r²SCAN+rVV10", "program": "dft", "energy_above_hull_meV_per_atom": 30, "magnetic_order": "none"}, "notes_on_the_results": {"notes": ["As the potential relaxes it, without DFT, the interstitial can rest in several forms. Form A is at (0.00, 0.20, 0.26), with 3 Mg at 2.50 to 2.69 Å and 1 Te at 2.63 Å (1 atom of Te has moved 1.4 Å). Form B, which is 0.14 eV higher, is a pair of Se atoms 2.43 Å apart, in place of one on a site of Se2. Form C, which is 0.23 eV higher, is at (0.18, 0.44, 0.21), with 2 Mg at 2.46 to 2.56 Å and 1 Te at 2.56 Å (1 atom of Te has moved 1.2 Å). Form D, which is 0.20 eV higher, is a pair of Se atoms 2.41 Å apart, in place of one on a site of Se2.", "The search found no way from form A onto the endless path that is as low as the path itself, whose forms lie about 0.1 eV or more above that one. That difference is part of the barrier, which therefore suits interstitials that have had time to settle among their forms. One that is already on the path moves more easily. For the lowest interstitial, the limiting saddle, the other form and the other saddles, DFT's energy is that of a structure which the potential relaxed and DFT didn't, since DFT's forces on it were already small. The path that was followed crosses the crystal along a, or along a like direction in a separate row. With other hops, which only the potential followed here and puts no higher than the limiting one, a path crosses the crystal in the ab plane. As the potential relaxes it, form C has equivalent places 0.5 Å apart, which the search counts as one. No saddle was sought for the step between them, so if the path needs that step, the barrier may be higher.", "For comparison, r²SCAN+rVV10 by the DFT code puts the limiting saddle 0.53 eV above the same form of the interstitial, with the same correction for the cell's size, where HSE06 has 0.56. r²SCAN+rVV10's forces were already small for the interstitial and the saddle, which it left as the potential had relaxed them.", "The interstitial and the saddle were both started with a spin, and ended with none.", "On the interstitial and the saddle as the potential had relaxed them, HSE06 found forces of 0.03 and 0.04 eV/Å (rms), for which the change from relaxing, under 0.02 eV, was only estimated.", "Of 20 candidate hops, the potential has a finished band for 17. The search dropped 3 of the 20 beforehand, for lying over about 5 eV halfway or for sliding to another resting place. With no correction for the cell's size, it has the limiting hop's top at 0.61 eV. The lowest hops that this calculation left to the potential are one from form A to form A, of 1.74 Å along a, with its top at 0.42 eV; one from form C to form C, of 1.63 Å in the ab plane, at 0.42 eV; one from form B to form B, in which the interstitial only turns in place, 2 atoms moving by 1.50 and 0.88 Å, at 0.64 eV.", "HSE06's barrier was sought only for the easiest path. In the semilocal functional, the easiest path takes 0.56 eV, and joining hops into one network in all three directions takes 0.74 eV, by a calculation that rests partly on structures which only the potential relaxed.", "In the supercell the potential has 0.61 eV for the saddle that limits its own easiest path, and on the same structures, with no atom moved, a second potential, PET-OMat, has 0.53 eV."]}, "run_times": {"this_property": ["HSE06 single point (10 atoms, 25 k-points): 20 s on 16 vCPUs (Intel Xeon).", "HSE06 single point, 5 runs (91 atoms, 1 k-point, spin-polarised): 2.5 to 8.7 min each on 32 vCPUs, summing to 31 min.", "The learned potential PET-MAD, relaxations and nudged elastic bands for an interstitial's hops, then single points of the smaller cell in PET-OMat (91 atoms, at least 17 paths, minima and saddles relaxed again with 181 atoms): 61 min on 16 vCPUs (AMD EPYC).", "The learned potential PET-MAD, finite-difference Hessian to precondition DFT's steps, 5 runs (91 atoms): 72 s to 1.9 min each on 4 vCPUs (Intel Xeon), summing to 7.9 min.", "r²SCAN+rVV10 single point, 5 runs (91 atoms, 1 k-point, spin-polarised): 30 to 74 s each on 16 vCPUs, summing to 4.7 min.", "Together these used 35 vCPU-hours."]}}